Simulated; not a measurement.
{"formula": "LaCu2AlSi", "space_group": "P4/nmm", "property": "relaxed structure and formation energy", "method": {"name": "r²SCAN", "program": "dft", "known_error": "On alloys and other crystals with few anions or none in our tests, it missed measured formation enthalpies by 0.05 eV per atom and volumes by 1.5% on average. Its competing phases and elements may have used one too. Put on one zero, their energies agreed within 0.13 meV per atom in nine of ten, but about one magnetic run in fifty ended in another state."}, "notes": ["A learned potential took the relaxation's first steps, and DFT finished it. No distortion of lower symmetry was looked for, except any that an order of spins or orbitals brings, so the crystal may be unstable against one.", "The hull is built from a list of measured and predicted phases of these elements, in the same method. Most of those were relaxed by a learned potential and then loosely by DFT, which in a few left the potential's cell as it was.", "In our tests the cohesive energies of 22 transition metals missed by 0.4 eV per atom on average, and a compound carries its elements' errors in proportion.", "The states at the Fermi level are averaged over about 0.1 eV.", "A label such as Cu1 counts that element's sites, in the structure's order.", "The formation energy is relative to double hcp La, fcc Cu, fcc Al and diamond Si.", "Our list of phases has no other structure of this formula, so none was compared."], "values": {"formation_energy_eV_per_atom": -0.554, "energy_above_hull_meV_per_atom": 4, "cohesive_energy_eV_per_atom": 4.55, "band_gap_eV": 0.0, "states_at_fermi_level_per_eV_per_atom": 0.41, "unenhanced_sommerfeld_coefficient_mJ_per_K2_per_mol_of_atoms": 0.97, "density_g_per_cm3": 6.0, "volume_Å3_per_atom": 17.78, "magnetic_order": "none", "dimensions_of_bonding": 3, "is_polar": false, "nearest_neighbours_Å": {"Cu–Si": 2.41, "Cu–Al": 2.53, "La–Si": 3.16}, "neighbours": {"La": "4 Si at 3.16 Å, 8 Cu (4 at 3.19 and 4 at 3.21 Å) and 4 Al at 3.41 Å [1 more Si at 3.69 Å]", "Cu1": "4 Si at 2.45 Å, 4 Cu at 2.95 Å and 4 La at 3.19 Å", "Cu2": "1 Si at 2.41 Å, 4 Al at 2.53 Å and 4 La at 3.21 Å", "Al": "4 Cu at 2.53 Å, 4 Al at 2.95 Å and 4 La at 3.41 Å [distorted cuboctahedron]", "Si": "5 Cu (1 at 2.41 and 4 at 2.45 Å) and 4 La at 3.16 Å [1 more La at 3.69 Å]"}, "shortest_distances_of_other_pairs_Å": {"Si–Si": 3.9}, "lowest_mixture_of_other_formulas": [{"formula": "LaCu6Al5", "space_group": "Fddd", "share_of_atoms": 0.379, "formation_energy_eV_per_atom": -0.406, "structure_is_by_analogy": true}, {"formula": "La3Cu2Si4", "space_group": "C2/m", "share_of_atoms": 0.379, "formation_energy_eV_per_atom": -0.773, "structure_is_from": "Alexandria"}, {"formula": "LaCu9Al4", "space_group": "I4/mcm", "share_of_atoms": 0.147, "formation_energy_eV_per_atom": -0.324, "structure_is_by_analogy": true}, {"formula": "LaCuSi", "space_group": "P6_3/mmc", "share_of_atoms": 0.095, "formation_energy_eV_per_atom": -0.669, "structure_is_from": "the Materials Project"}], "energy_above_that_mixture_meV_per_atom": 4}, "structure": {"origin_choice": 2, "cell": {"a": 4.17, "c": 10.226}, "sites": [["La", "2c", 0.25, 0.25, 0.2361], ["Cu", "2a", 0.75, 0.25, 0], ["Cu", "2c", 0.25, 0.25, 0.6398], ["Al", "2b", 0.75, 0.25, 0.5], ["Si", "2c", 0.25, 0.25, 0.875]], "relaxed_in": "r²SCAN", "before_relaxation": {"source": "a guess, made by putting other elements into another crystal's structure, and relaxing or resizing it with learned potentials", "space_group": "P4/nmm", "origin_choice": 2, "cell": {"a": 4.149, "c": 10.244}, "sites": [["La", "2c", 0.25, 0.25, 0.2359], ["Cu", "2a", 0.75, 0.25, 0], ["Cu", "2c", 0.25, 0.25, 0.6377], ["Al", "2b", 0.75, 0.25, 0.5], ["Si", "2c", 0.25, 0.25, 0.8731]]}}, "notes_on_the_results": {"notes": ["The relaxed crystal is itself among the listed phases, one built by analogy with a form of LaPt₂AlSi.", "No lower state came from starting with parallel or opposed spins."]}, "run_times": {"relaxation_and_ground_state": ["The learned potential PET-MAD, first guess at the structure, which DFT may not use (10 atoms): 14 s on 4 vCPUs (AMD EPYC).", "r²SCAN single point, 8 runs (10 atoms): from 8 s (216 k-points, light settings) to 23 s (486 k-points) on 4 vCPUs (AMD EPYC), summing to 2.0 min.", "r²SCAN single point, 4 runs (20 atoms, spin-polarised, light settings): from 13 s (98 k-points) to 21 s (108 k-points) on 16 vCPUs (AMD EPYC), summing to 69 s.", "r²SCAN relaxation, 2 runs (10 atoms): 12 s (256 k-points, 5 steps) and 12 s (486 k-points, 4 steps) on 16 vCPUs (AMD EPYC).", "r²SCAN single point with band energies (10 atoms, 256 k-points, bands at 126 k-points): 9 s on 16 vCPUs (AMD EPYC).", "Together these used 36 vCPU-minutes."]}}